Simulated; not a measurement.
{"formula": "Ca3FeRhO6", "space_group": "R-3c", "property": "electronic permittivity and Born charges", "method": {"name": "HSE06 perturbation theory, with the ions held, on the structure from r²SCAN+U (U = 2.5 eV on Fe), in its magnetic order and averaged over that order's domains", "program": "dft", "known_error": "In our tests of HSE06 on 15 magnetic insulators, beside four in which it gave no value or didn't finish, the electronic permittivity was typically 6% from the measured one, and no crystal's mean error was much over 10%, except in two compounds of Eu, whose values were 20 and 51% too high."}, "notes": ["The indices and the reflectance, at normal incidence, hold well below the gap and above the vibrations, and the polarisability is by Clausius and Mossotti's relation. A single permittivity is a mean over directions, and the single index and the reflectance follow from the mean electronic permittivity. The principal indices are listed lowest first, and the birefringence is their spread.", "Tensors have x along a and y in the plane of a and b, and a Born tensor is that of the atom at its site's listed position, with a row for each direction of the field.", "The structure's stability wasn't tested in HSE06.", "The remaining notes are on the crystal's structure and ground state.", "In our tests on oxides, the gap in r²SCAN with a U missed measured ones by 0.5 eV on average, and was about as often too wide as too narrow.", "r²SCAN+U can choose the wrong magnetic order, or give one to a crystal that really has none."], "values": {"electronic_permittivity": 4.58, "refractive_index": 2.14, "principal_refractive_indices": [2.007, 2.007, 2.383], "birefringence": 0.376, "reflectance_below_the_gap": 0.132, "electronic_polarisability_Å3_per_formula_unit": 16.9, "electronic_permittivity_tensor": [[4.03, 0, 0], [0, 4.03, 0], [0, 0, 5.68]], "born_charges_e": [{"site": "Ca", "mean": 2.63, "tensor": [[2.7, 0, 0], [0, 2.87, 0.32], [0, 0.14, 2.31]]}, {"site": "Fe", "mean": 3.38, "tensor": [[2.02, 0, 0], [0, 2.02, 0], [0, 0, 6.1]]}, {"site": "Rh", "mean": 1.46, "tensor": [[1.22, 0, 0], [0, 1.22, 0], [0, 0, 1.95]]}, {"site": "O", "mean": -2.12, "tensor": [[-1.62, 0.5, -0.1], [0.39, -2.25, 0.24], [-0.22, 0.36, -2.5]]}]}, "structure": {"cell": {"a": 9.144, "c": 10.783}, "sites": [["Ca", "18e", 0.3691, 0, 0.25], ["Fe", "6a", 0, 0, 0.25], ["Rh", "6b", 0, 0, 0], ["O", "36f", 0.0204, 0.1785, 0.3792]], "relaxed_in": "r²SCAN+U (U = 2.5 eV on Fe)", "starting_structure": "a measured one from the Crystallography Open Database"}, "ground_state": {"method": "r²SCAN+U", "program": "dft", "energy_above_hull_meV_per_atom": 10, "magnetic_order": "antiferromagnetic"}, "run_times": {"this_property": ["HSE06 single point (44 atoms, 12 k-points, spin-polarised): 77 s on 16 vCPUs (AMD EPYC).", "HSE06 DFPT permittivity and Born charges with their ground state, stopped by an error (44 atoms, 12 k-points, spin-polarised): 26 min on 32 vCPUs (AMD EPYC).", "HSE06 DFPT permittivity and Born charges with their ground state (44 atoms, 12 k-points, spin-polarised): 38 min on 32 vCPUs (AMD EPYC).", "Together these used 35 vCPU-hours."]}}